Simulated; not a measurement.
{"formula": "Ti3TlN", "space_group": "Pm-3m", "property": "relaxed structure and formation energy", "method": {"name": "r²SCAN", "program": "our DFT code", "known_error": "On compounds other than oxides and halides in our tests, it missed measured formation enthalpies by 0.06 eV per atom and volumes by 1.6% on average. Its competing phases and elements may have used one too. Put on one zero, their energies agreed within 0.13 meV per atom in nine of ten, but about one magnetic run in fifty ended in another state."}, "notes": ["A learned potential took the relaxation's first steps, and DFT finished it. No distortion of lower symmetry was looked for, except any that an order of spins or orbitals brings, so the crystal may be unstable against one.", "The values with spin–orbit coupling rest on a further run, with no atom moved and the spins started along c. All the others leave it out. In our tests on six compounds, our DFT code and VASP differed by 0.01 eV per atom on average in the coupling's effect on the formation energy.", "The hull is built from a list of measured and predicted phases of these elements, in the same method. Most of those were relaxed by a learned potential and then loosely by DFT, which in a few left the potential's cell as it was.", "In our tests the cohesive energies of 22 transition metals missed by 0.4 eV per atom on average, and a compound carries its elements' errors in proportion.", "Without spin–orbit coupling, which lowers free atoms of Tl, Pb, Bi and Po, the cohesive energy is too high.", "The states at the Fermi level are averaged over about 0.1 eV.", "The formation energy is relative to ω-Ti (lower in r²SCAN than its usual form), hcp Tl and N₂ molecules.", "A real form can lie above another if it is made at high pressure or temperature. DFT can also misrank two forms, as r²SCAN puts rutile above anatase, and hcp Co above bcc."], "caution": "Some of these results are doubtful; see the notes after them.", "structure": {"cell": {"a": 4.207}, "sites": [["Ti", "3c", 0, 0.5, 0.5], ["Tl", "1a", 0, 0, 0], ["N", "1b", 0.5, 0.5, 0.5]], "relaxed_in": "r²SCAN", "before_relaxation": {"source": "a calculated one from the Materials Project", "space_group": "Pm-3m", "cell": {"a": 4.214}, "sites": [["Ti", "3c", 0, 0.5, 0.5], ["Tl", "1a", 0, 0, 0], ["N", "1b", 0.5, 0.5, 0.5]]}}, "values": {"formation_energy_eV_per_atom": -0.865, "energy_above_hull_meV_per_atom": 37, "cohesive_energy_eV_per_atom": 5.05, "band_gap_eV": 0.0, "states_at_fermi_level_per_eV_per_atom": 0.43, "unenhanced_sommerfeld_coefficient_mJ_per_K2_per_mol_of_atoms": 1.01, "density_g_per_cm3": 8.07, "volume_Å3_per_atom": 14.89, "magnetic_order": "antiferromagnetic", "kind_of_order_is_decided_in_this_method": true, "net_moment_μB_per_formula_unit": 0.0, "formation_energy_with_spin_orbit_eV_per_atom": -0.89, "band_gap_with_spin_orbit_eV": 0.0, "states_at_fermi_level_with_spin_orbit_per_eV_per_atom": 0.45, "dimensions_of_bonding": 3, "is_polar": false, "nearest_neighbours_Å": {"Ti–N": 2.1, "Ti–Tl": 2.97}, "neighbours": {"Ti": "2 N at 2.10 Å (180° apart), 8 Ti at 2.97 Å and 4 Tl at 2.97 Å", "Tl": "12 Ti at 2.97 Å [cuboctahedron]", "N": "6 Ti at 2.10 Å [NTi₆ octahedron]"}, "lowest_mixture_of_other_formulas": [{"formula": "Ti2N", "space_group": "P4_2/mnm", "share_of_atoms": 0.45, "formation_energy_eV_per_atom": -1.458, "structure_is_from": "the Materials Project"}, {"formula": "Ti6Tl2N", "space_group": "P-3m1", "share_of_atoms": 0.45, "formation_energy_eV_per_atom": -0.539, "structure_is_by_analogy": true}, {"formula": "Tl", "share_of_atoms": 0.1}], "energy_above_that_mixture_meV_per_atom": 33}, "notes_on_the_results": {"notes": ["The crystal lies 37 meV per atom above another structure of this formula, one from OQMD in space group Cmcm. That structure has a formation energy of −0.902 eV per atom and 15.2 Å³ per atom, and is listed with 10 atoms in its primitive cell. On its own mesh of k-points, that structure's gap is zero in r²SCAN.", "The relaxed crystal is itself among the listed phases, one from the Materials Project, and the Materials Project or the COD lists a sample in its space group.", "DFT often gives a metal weak moments that the real one lacks, so this one's may not be real.", "In its magnetic order, a distortion strains the crystal by up to 2.5% and shifts atoms by up to 0.03 Å, which is averaged out in the structure that is given. Before that averaging, 2/3 of Ti has 2 N at 2.13 Å and 1/3 has 2 N at 2.05 Å."]}, "run_times": {"relaxation_and_ground_state": ["Our DFT code, r²SCAN single point, 11 runs: from 8 s (5 atoms, 686 k-points, spin-polarised, light settings) to 45 s (10 atoms, 432 k-points, spin-polarised, light settings) on 4 vCPUs (AMD EPYC), summing to 3.1 min.", "Our DFT code, r²SCAN single point (10 atoms, 864 k-points, spin-polarised): 15 s on 16 vCPUs (AMD EPYC).", "Our DFT code, r²SCAN relaxation (5 atoms, 500 k-points, spin-polarised, 5 steps): 10 s on 4 vCPUs (AMD EPYC).", "Our DFT code, r²SCAN relaxation (10 atoms, 294 k-points, spin-polarised, 13 steps): 33 s on 16 vCPUs (AMD EPYC).", "Our DFT code, r²SCAN single point with band energies (10 atoms, 864 k-points, bands at 158 k-points, spin-polarised): 35 s on 16 vCPUs (AMD EPYC).", "Our DFT code, r²SCAN single point with density of states (10 atoms, 128 k-points, 1,024-point k-mesh for the density of states, spin-polarised): 19 s on 16 vCPUs (Intel Xeon).", "Our DFT code, r²SCAN+SOC single point with density of states (10 atoms, 128 k-points, 1,024-point k-mesh for the density of states): 88 s on 16 vCPUs (AMD EPYC).", "Together these used 64 vCPU-minutes."]}}